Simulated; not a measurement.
{"formula": "HfZrTiNi3PdAs4", "space_group": "Pm", "property": "Bader charges", "method": {"name": "r²SCAN, with Bader's analysis of the density", "program": "our DFT code", "known_error": "In our tests on over 100 crystals, our DFT code's and VASP's mean charges of an element differed by 0.01 e in the median, and by about 0.3 e at most, in perchlorates, where our DFT code's match a calculation with all the electrons."}, "notes": ["Sites are numbered by element in the order of the structure's list, and are given only where an element's atoms differ by 0.05 e or more.", "A Bader charge is not an oxidation state: in a salt it's usually smaller, and in an alloy it also counts how the atoms share the space.", "Our own script averages the atoms' charges, and gives any maximum of the density on a bond between two like atoms of a non-metal or metalloid to those atoms.", "Electrons between the atoms, as in an electride, count as an atom's unless the density has a maximum there.", "The values leave out spin–orbit coupling."], "structure": {"cell": {"a": 6.352, "b": 3.8, "c": 7.248, "beta": 90.81}, "sites": [["Hf", "1a", 0, 0, 0], ["Zr", "1b", 0.0689, 0.5, 0.6176], ["Ti", "1a", 0.5078, 0, 0.1341], ["Ni", "1a", 0.3887, 0, 0.7503], ["Ni", "1a", 0.9152, 0, 0.3632], ["Ni", "1b", 0.1649, 0.5, 0.2501], ["Pd", "1b", 0.6829, 0.5, 0.8717], ["As", "1a", 0.3044, 0, 0.4267], ["As", "1a", 0.7644, 0, 0.6623], ["As", "1b", 0.2952, 0.5, 0.9428], ["As", "1b", 0.7763, 0.5, 0.2185]], "relaxed_in": "r²SCAN", "starting_structure": "a calculated one from the Open Quantum Materials Database"}, "values": {"mean_charges_e": {"Hf": 1.66, "Zr": 1.66, "Ti": 1.44, "Ni": -0.19, "Pd": -0.62, "As": -0.89}, "charges_of_unlike_sites_e": {"Ni1": -0.11, "Ni2": -0.22, "Ni3": -0.24, "As1": -0.78, "As2": -0.76, "As3": -1.19, "As4": -0.84}, "mean_basin_volumes_Å3": {"Hf": 13.4, "Zr": 13.4, "Ti": 10.5, "Ni": 12.8, "Pd": 17.6, "As": 20.4}}, "ground_state": {"method": "r²SCAN", "program": "our DFT code", "energy_above_hull_meV_per_atom": 29, "magnetic_order": "none"}, "run_times": {"this_property": ["Our DFT code, r²SCAN single point with Bader charges (11 atoms, 512 k-points): 39 s on 16 vCPUs (AMD EPYC)."]}}